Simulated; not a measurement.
{"formula": "MgAu2Zn", "space_group": "I-4m2", "property": "relaxed structure and formation energy", "method": {"name": "r²SCAN", "program": "our DFT code", "known_error": "On alloys and other crystals with few anions or none in our tests, it missed measured formation enthalpies by 0.05 eV per atom and volumes by 1.5% on average. Its competing phases and elements may have used any of our builds. Put on one zero, their energies agreed within 0.13 meV per atom in nine of ten, but about one magnetic run in fifty ended in another state."}, "notes": ["A learned potential took the relaxation's first steps, and DFT finished it. No distortion of lower symmetry was looked for, except any that an order of spins or orbitals brings, so the crystal may be unstable against one.", "The values with spin–orbit coupling rest on a further run, with no atom moved. All the others leave it out. In our tests on six compounds, our DFT code and VASP differed by 0.01 eV per atom on average in the coupling's effect on the formation energy.", "The hull is built from a list of measured and predicted phases of these elements, in the same method. Most of those were relaxed by a learned potential and then loosely by DFT, which in a few left the potential's cell as it was.", "In our tests the cohesive energies of 22 transition metals missed by 0.4 eV per atom on average, and a compound carries its elements' errors in proportion.", "The states at the Fermi level are averaged over about 0.1 eV.", "A label such as Au1 counts that element's sites, in the structure's order.", "The formation energy is relative to hcp Mg, fcc Au and hcp Zn."], "structure": {"cell": {"a": 3.914, "c": 8.559}, "sites": [["Mg", "2a", 0, 0, 0], ["Au", "2b", 0, 0, 0.5], ["Au", "2c", 0, 0.5, 0.25], ["Zn", "2d", 0, 0.5, 0.75]], "relaxed_in": "r²SCAN", "before_relaxation": {"source": "a calculated one from the Alexandria database", "space_group": "I-4m2", "cell": {"a": 3.98, "c": 8.578}, "sites": [["Mg", "2a", 0, 0, 0], ["Au", "2b", 0, 0, 0.5], ["Au", "2c", 0, 0.5, 0.25], ["Zn", "2d", 0, 0.5, 0.75]]}}, "values": {"formation_energy_eV_per_atom": -0.409, "energy_above_hull_meV_per_atom": 22, "cohesive_energy_eV_per_atom": 2.92, "band_gap_eV": 0.0, "states_at_fermi_level_per_eV_per_atom": 0.19, "unenhanced_sommerfeld_coefficient_mJ_per_K2_per_mol_of_atoms": 0.45, "density_g_per_cm3": 12.25, "volume_Å3_per_atom": 16.39, "magnetic_order": "none", "formation_energy_with_spin_orbit_eV_per_atom": -0.424, "band_gap_with_spin_orbit_eV": 0.0, "states_at_fermi_level_with_spin_orbit_per_eV_per_atom": 0.19, "dimensions_of_bonding": 3, "is_polar": false, "nearest_neighbours_Å": {"Au–Zn": 2.77, "Mg–Au": 2.77}, "neighbours": {"Mg": "8 Au (4 at 2.77 and 4 at 2.90 Å) and 4 Zn at 2.90 Å [cuboctahedron]", "Au1": "4 Mg at 2.77 Å, 4 Au at 2.90 Å and 4 Zn at 2.90 Å [cuboctahedron]", "Au2": "4 Zn at 2.77 Å, 4 Mg at 2.90 Å and 4 Au at 2.90 Å [cuboctahedron]", "Zn": "8 Au (4 at 2.77 and 4 at 2.90 Å) and 4 Mg at 2.90 Å [cuboctahedron]"}, "shortest_distances_of_other_pairs_Å": {"Mg–Mg": 3.91, "Zn–Zn": 3.91}, "lowest_mixture_of_other_formulas": [{"formula": "Mg2Au3Zn", "space_group": "P4/mmm", "share_of_atoms": 0.75, "formation_energy_eV_per_atom": -0.487, "structure_is_from": "Alexandria"}, {"formula": "AuZn", "space_group": "P2_13", "share_of_atoms": 0.25, "formation_energy_eV_per_atom": -0.232, "structure_is_by_analogy": true}], "energy_above_that_mixture_meV_per_atom": 14}, "notes_on_the_results": {"notes": ["The crystal lies 22 meV per atom above another structure of this formula, one from OQMD in space group P6_3/mmc. That structure has a formation energy of −0.431 eV per atom and 17.8 Å³ per atom, and is listed with 8 atoms in its primitive cell. On its own mesh of k-points, that structure's gap is zero in r²SCAN.", "The AuZn in the mixture lies 10 meV per atom below a measured form, which is in space group Pm-3m (COD 1510322).", "No lower state came from starting with parallel spins."]}, "run_times": {"relaxation_and_ground_state": ["The learned potential PET-MAD, first guess at the structure, which DFT may not use (4 atoms): 12 s on 4 vCPUs (Intel Xeon).", "Our DFT code, r²SCAN single point, 4 runs (4 atoms): from 8 s (128 k-points, spin-polarised) to 16 s (512 k-points, spin-polarised, light settings) on 4 vCPUs (Intel Xeon), summing to 47 s.", "Our DFT code, r²SCAN relaxation (4 atoms, 600 k-points, 5 steps): 21 s on 4 vCPUs (Intel Xeon).", "Our DFT code, r²SCAN relaxation (4 atoms, 3,200 k-points, 6 steps): 17 s on 16 vCPUs (Intel Xeon).", "Our DFT code, r²SCAN single point with band energies (4 atoms, 800 k-points, bands at 278 k-points): 24 s on 4 vCPUs (Intel Xeon).", "Our DFT code, r²SCAN single point with density of states (4 atoms, 2,025 k-points): 23 s on 4 vCPUs (Intel Xeon).", "Our DFT code, r²SCAN+SOC single point with density of states (4 atoms, 2,025 k-points): 34 s on 16 vCPUs (Intel Xeon).", "Together these used 22 vCPU-minutes."]}}